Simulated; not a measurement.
{"formula": "La2OI3", "space_group": "C2/m", "property": "Bader charges", "method": {"name": "r²SCAN+rVV10, with Bader's analysis of the density", "program": "our DFT code", "known_error": "In our tests on over 100 crystals, our DFT code's and VASP's mean charges of an element differed by 0.01 e in the median, and by about 0.3 e at most, in perchlorates, where our DFT code's match a calculation with all the electrons."}, "notes": ["Sites are numbered by element in the order of the structure's list, and are given only where an element's atoms differ by 0.05 e or more.", "A Bader charge is not an oxidation state: in a salt it's usually smaller, and in an alloy it also counts how the atoms share the space.", "Our own script averages the atoms' charges, and gives any maximum of the density on a bond between two like atoms of a non-metal or metalloid to those atoms.", "The values leave out spin–orbit coupling."], "caution": "The crystal's structure or ground state is in some doubt; see the notes after the results.", "structure": {"cell": {"a": 18.62, "b": 4.247, "c": 11.925, "beta": 121.02}, "sites": [["La", "4i", 0.0745, 0, 0.4556], ["La", "4i", 0.3728, 0, 0.2267], ["O", "4i", 0.0764, 0, 0.6617], ["I", "4i", 0.1618, 0, 0.0128], ["I", "4i", 0.2718, 0, 0.3815], ["I", "4i", 0.452, 0, 0.7732]], "relaxed_in": "r²SCAN+rVV10", "starting_structure": "a calculated one from the Alexandria database"}, "values": {"mean_charges_e": {"La": 1.75, "O": -1.39, "I": -0.67}, "charges_of_unlike_sites_e": {"La1": 1.63, "La2": 1.87}, "mean_basin_volumes_Å3": {"La": 23.2, "O": 15.1, "I": 46.2}, "electrons_outside_the_atoms_per_formula_unit": 0.1}, "ground_state": {"method": "r²SCAN+rVV10", "program": "our DFT code", "energy_above_hull_meV_per_atom": 61, "magnetic_order": "none"}, "notes_on_the_results": {"notes": ["The density has maxima away from the nuclei, whose 0.10 electrons per formula unit belong to no atom.", "The remaining notes are on the crystal's structure and ground state.", "At its size, the gap in r²SCAN+rVV10 is typically 20 to 40% too narrow, by our tests, and can be under half the real one."]}, "run_times": {"this_property": ["Our DFT code, r²SCAN+rVV10 single point with Bader charges (12 atoms, 108 k-points): 30 s on 16 vCPUs (Intel Xeon)."]}}